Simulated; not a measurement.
{"formula": "HfZrCo2H6", "space_group": "Amm2", "property": "orbital make-up of the electronic states", "method": {"name": "r²SCAN, with Löwdin's projections of the states", "program": "our DFT code", "known_error": "In our tests on 61 crystals, our DFT code and VASP agreed within 0.05 eV on a centre and 1 point on a share nine times in ten, but another choice of orbitals often changes a share by 10 to 60% of itself, and typically moves a centre by 0.1 eV, or by 0.3 for an early metal's d and 0.7 for a metal's p."}, "notes": ["Our DFT code projects the states on free atoms' orbitals, made orthogonal by Löwdin's method, and our own script averages over energy, so counts and shares are approximate.", "A shell's centre is the mean energy of the middle 80% of its filled states, over all its element's atoms, and its marks are the means around their 10% and 90% points. Its count includes its share of the bonds, so a formally empty shell has one too.", "Energies are from the Fermi level, and states are counted down to −12 eV, or −17 for Hf 5d and Zr 4d. A shell may have gaps between its marks, so its centre is a mean and needn't be a level. Weight in a distant band can pull a mark far out, and the centre too.", "Densities of states are of both spins, and are converged to about 5%, except beside narrow peaks and in dips. Those at the Fermi level are averaged over about 0.1 eV, so beside a steep edge they take in its tail.", "The rest of the states lies in shells that aren't named, such as most elements' outer s, or in no orbital, as between the atoms. Most metals' empty p shells aren't projected on, so their neighbours' counts and shares take in part of that weight.", "These states are calculated without spin–orbit coupling, which would split Hf 5d.", "The remaining notes are on the crystal's structure and ground state.", "r²SCAN can give a metal moments that are too large, or that the real one lacks, and can choose the wrong order."], "structure": {"cell": {"a": 4.332, "b": 3.458, "c": 10.465}, "sites": [["Hf", "2a", 0, 0, 0], ["Zr", "2b", 0.5, 0, 0.2647], ["Co", "2a", 0, 0, 0.7068], ["Co", "2b", 0.5, 0, 0.5565], ["H", "2a", 0, 0, 0.2053], ["H", "2b", 0.5, 0, 0.0553], ["H", "4c", 0.2457, 0, 0.443], ["H", "4c", 0.2481, 0, 0.8232]], "relaxed_in": "r²SCAN", "starting_structure": "a calculated one, made by putting other elements into a structure from the Materials Project or the Crystallography Open Database and relaxing it with the learned potential PET-OMat"}, "values": {"filled_shells": {"Hf 5d": {"electrons_per_atom": 3.1, "centre_eV": -4.3, "lower_mark_eV": -8.0, "upper_mark_eV": -1.0}, "Zr 4d": {"electrons_per_atom": 3.1, "centre_eV": -4.0, "lower_mark_eV": -7.9, "upper_mark_eV": -0.8}, "Co 3d": {"electrons_per_atom": 7.9, "centre_eV": -2.57, "lower_mark_eV": -4.9, "upper_mark_eV": -1.3}, "H 1s": {"electrons_per_atom": 1.2, "centre_eV": -7.16, "lower_mark_eV": -9.6, "upper_mark_eV": -3.6}}, "states_at_the_fermi_level_per_eV_per_atom": 0.27, "mean_states_per_eV_per_atom_in_ranges_from_the_fermi_level": {"−1.5 to 0 eV": 0.22, "−0.3 to 0 eV": 0.17, "0 to 0.3 eV": 0.3, "0 to 1.5 eV": 0.36}, "shares_at_the_fermi_level_percent": {"Co 3d": 43, "Zr 4d": 27, "Hf 5d": 23, "H 1s": 2, "the rest": 5}, "states_at_the_fermi_level_per_eV_per_atom_of_its_element": {"Hf 5d": 0.61, "Zr 4d": 0.73, "Co 3d": 0.57, "H 1s": 0.01}}, "ground_state": {"method": "r²SCAN", "program": "our DFT code", "energy_above_hull_meV_per_atom": 0, "magnetic_order": "antiferromagnetic"}, "notes_on_the_results": {"notes": ["Within 1.5 eV of the Fermi level the density of states, per eV and atom and averaged over about 0.1 eV, is highest (0.65) at the lower end of that range. Within 1.5 eV of the Fermi level it is lowest (0.098) at −0.35 eV."]}, "run_times": {"this_property": ["Our DFT code, r²SCAN single point with density of states (20 atoms, 336 k-points, 1,950-point k-mesh for the density of states, spin-polarised): 69 s on 16 vCPUs (AMD EPYC)."]}}